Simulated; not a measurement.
{"material": "amorphous Hf₀.₆Sc₀.₄O₁.₈ on 4H-SiC", "family": "amorphous insulators on GaN and silicon carbide", "design": {"channel": "4H-SiC", "host": "Hf", "guest": "Sc", "share": 0.4, "nitrogen": 0}, "what": "one periodic stack of amorphous Hf₀.₆Sc₀.₄O₁.₈ and 4H-SiC(0001), with two interfaces", "formula": "Hf21Sc14C120H24O75Si120", "method": "Quenched from the melt with the learned potential PET-MAD, and partly relaxed in r²SCAN with the channel's inner planes held. The barriers use this stack's line-up, HSE06 edges for the channel, and dielectric-dependent PBE0 edges for the vibrating glass. The channel is two mirrored halves, whose backs are capped with hydrogen and face each other across a gap.", "check_against_measurements": {"summary": "Barriers for holes were compared with 18 photoemission values from three groups, mostly of simple oxides on GaN. A change of insulator within one group's values was 0.63 eV off, against 1.03 eV for predicting no change, but among the metal oxides alone it was hardly better than predicting no change. Barriers for electrons failed the same check (1.6 eV off, no better than no change), and oxynitrides, the interface's own dipole and the other properties are unchecked.", "properties": {"barrier for holes": {"bar": "missed, with an error in a change of 0.63 eV, where 0.5 was allowed and predicting no change gives 1.03", "least_change_taken_as_resolved": "0.65 eV"}}, "failed": {"barrier for electrons": "an error in a change of 1.63 eV, against a bar of 0.50 and 1.60 for predicting no change"}}, "known_limit": "Against 12 measured cases on GaN and SiC, ten of this method's conduction edges were within about 0.8 eV, as often high as low. MgO's was about 3 eV too low, and that of an oxide of Al and Ti 1.5 eV too high. So a change in the barrier for electrons between insulators was no better than predicting none.", "caveats": ["By our own rule, a cell is partly crystallised if its cations' strongest Bragg peak is over half a perfect crystal's. Glassy ones have 0.15 to 0.4 of it, and some lie between.", "The hybrid's gaps of these glasses can miss those of real films by about 2 eV either way. Silica's is 9.9 eV against a measured 8.9 (Afanas'ev and Stesmans, 2000), and MgO's barriers on GaN are 2.3 eV for holes and 0.1 for electrons, against a measured 1.2 and 2.8 (Supardan and colleagues, 2019)."], "against_photoemission": "This very pair wasn't compared. In the check's HfO₂ on 4H-SiC, the insulator's conduction edge over the channel's valence edge is 0.23 eV above one group's measured value, and the barrier for holes is 0.57 eV above one group's measured value. This design may miss by another amount.", "quench_ps": 13.8, "partly_crystallised": false, "strongest_bragg_peak_of_the_cations": 0.224, "barriers_ev": {"electrons": 0.2, "holes": 2.737}, "r2scan_gap_at_one_k_point_ev": 2.389, "largest_force_left_ev_angstrom": 0.094, "structure_from_learned_potential": {"lattice_angstrom": [[9.228, 5.328, 0.0], [-9.228, 5.328, 0.0], [0.0, 0.0, 43.688]], "sites_fractional": [["Si", 0.9991, 0.5058, 0.6294], ["Si", 0.166, 0.8377, 0.6279], ["Si", 0.9959, 0.0039, 0.6254], ["Si", 0.166, 0.3361, 0.6281], ["Si", 0.3333, 0.6733, 0.628], ["Si", 0.3336, 0.1689, 0.6278], ["Si", 0.4998, 0.5039, 0.6277], ["Si", 0.6671, 0.8376, 0.6272], ["Si", 0.5035, 0.0056, 0.6273], ["Si", 0.6661, 0.3367, 0.6282], ["Si", 0.8328, 0.6722, 0.6282], ["Si", 0.8308, 0.1709, 0.6289], ["C", 0.1654, 0.6704, 0.6137], ["C", 0.3344, 0.0023, 0.6134], ["C", 0.1665, 0.1701, 0.6129], ["C", 0.3314, 0.5037, 0.6138], ["C", 0.5007, 0.8374, 0.613], ["C", 0.4998, 0.3362, 0.6135], ["C", 0.6669, 0.6708, 0.613], ["C", 0.8304, 0.0051, 0.6126], ["C", 0.6676, 0.1711, 0.613], ["C", 0.8328, 0.5041, 0.614], ["C", 0.0003, 0.8379, 0.613], ["C", 0.9988, 0.337, 0.6144], ["Si", 0.1662, 0.667, 0.5702], ["Si", 0.3335, 0.0002, 0.57], ["Si", 0.1669, 0.1676, 0.5697], ["Si", 0.3327, 0.5006, 0.5702], ["Si", 0.5001, 0.8339, 0.5698], ["Si", 0.5001, 0.3338, 0.5701], ["Si", 0.6667, 0.6673, 0.5699], ["Si", 0.8324, 0.001, 0.5695], ["Si", 0.667, 0.1674, 0.5699], ["Si", 0.8332, 0.5006, 0.5704], ["Si", 0.0001, 0.8339, 0.5698], ["Si", 0.9995, 0.3339, 0.5705], ["C", 0.1667, 0.5, 0.5553], ["C", 0.3333, 0.8333, 0.5553], ["C", 0.1667, 1.0, 0.5553], ["C", 0.3333, 0.3333, 0.5553], ["C", 0.5, 0.6667, 0.5553], ["C", 0.5, 0.1667, 0.5553], ["C", 0.6667, 0.5, 0.5553], ["C", 0.8333, 0.8333, 0.5553], ["C", 0.6667, 1.0, 0.5553], ["C", 0.8333, 0.3333, 0.5553], ["C", 0.0, 0.6667, 0.5553], ["C", 0.0, 0.1667, 0.5553], ["Si", 0.1667, 0.5, 0.512], ["Si", 0.3333, 0.8333, 0.512], ["Si", 0.1667, 1.0, 0.512], ["Si", 0.3333, 0.3333, 0.512], ["Si", 0.5, 0.6667, 0.512], ["Si", 0.5, 0.1667, 0.512], ["Si", 0.6667, 0.5, 0.512], ["Si", 0.8333, 0.8333, 0.512], ["Si", 0.6667, 1.0, 0.512], ["Si", 0.8333, 0.3333, 0.512], ["Si", 0.0, 0.6667, 0.512], ["Si", 0.0, 0.1667, 0.512], ["C", 0.1667, 0.6667, 0.4976], ["C", 0.3333, 0.0, 0.4976], ["C", 0.1667, 0.1667, 0.4976], ["C", 0.3333, 0.5, 0.4976], ["C", 0.5, 0.8333, 0.4976], ["C", 0.5, 0.3333, 0.4976], ["C", 0.6667, 0.6667, 0.4976], ["C", 0.8333, 0.0, 0.4976], ["C", 0.6667, 0.1667, 0.4976], ["C", 0.8333, 0.5, 0.4976], ["C", 0.0, 0.8333, 0.4976], ["C", 0.0, 0.3333, 0.4976], ["Si", 0.1667, 0.6667, 0.4544], ["Si", 0.3333, 0.0, 0.4544], ["Si", 0.1667, 0.1667, 0.4544], ["Si", 0.3333, 0.5, 0.4544], ["Si", 0.5, 0.8333, 0.4544], ["Si", 0.5, 0.3333, 0.4544], ["Si", 0.6667, 0.6667, 0.4544], ["Si", 0.8333, 0.0, 0.4544], ["Si", 0.6667, 0.1667, 0.4544], ["Si", 0.8333, 0.5, 0.4544], ["Si", 0.0, 0.8333, 0.4544], ["Si", 0.0, 0.3333, 0.4544], ["C", 1.0, 0.5, 0.4401], ["C", 0.1667, 0.8333, 0.4401], ["C", 0.0, 0.0, 0.4401], ["C", 0.1667, 0.3333, 0.4401], ["C", 0.3333, 0.6667, 0.4401], ["C", 0.3333, 0.1667, 0.4401], ["C", 0.5, 0.5, 0.4401], ["C", 0.6667, 0.8333, 0.4401], ["C", 0.5, 1.0, 0.4401], ["C", 0.6667, 0.3333, 0.4401], ["C", 0.8333, 0.6667, 0.4401], ["C", 0.8333, 0.1667, 0.4401], ["Si", 1.0, 0.5, 0.3967], ["Si", 0.1667, 0.8333, 0.3967], ["Si", 0.0, 0.0, 0.3967], ["Si", 0.1667, 0.3333, 0.3967], ["Si", 0.3333, 0.6667, 0.3967], ["Si", 0.3333, 0.1667, 0.3967], ["Si", 0.5, 0.5, 0.3967], ["Si", 0.6667, 0.8333, 0.3967], ["Si", 0.5, 1.0, 0.3967], ["Si", 0.6667, 0.3333, 0.3967], ["Si", 0.8333, 0.6667, 0.3967], ["Si", 0.8333, 0.1667, 0.3967], ["C", 0.1667, 0.6667, 0.3823], ["C", 0.3333, 0.0, 0.3823], ["C", 0.1667, 0.1667, 0.3823], ["C", 0.3333, 0.5, 0.3823], ["C", 0.5, 0.8333, 0.3823], ["C", 0.5, 0.3333, 0.3823], ["C", 0.6667, 0.6667, 0.3823], ["C", 0.8333, 0.0, 0.3823], ["C", 0.6667, 0.1667, 0.3823], ["C", 0.8333, 0.5, 0.3823], ["C", 0.0, 0.8333, 0.3823], ["C", 0.0, 0.3333, 0.3823], ["H", 0.1667, 0.6667, 0.3578], ["H", 0.3333, 0.0, 0.3578], ["H", 0.1667, 0.1667, 0.3578], ["H", 0.3333, 0.5, 0.3578], ["H", 0.5, 0.8333, 0.3578], ["H", 0.5, 0.3333, 0.3578], ["H", 0.6667, 0.6667, 0.3578], ["H", 0.8333, 0.0, 0.3578], ["H", 0.6667, 0.1667, 0.3578], ["H", 0.8333, 0.5, 0.3578], ["H", 0.0, 0.8333, 0.3578], ["H", 0.0, 0.3333, 0.3578], ["Si", 0.9994, 0.4995, 0.0007], ["Si", 0.1696, 0.8316, 0.9983], ["Si", 0.002, 0.9988, 0.9996], ["Si", 0.1691, 0.3362, 0.0007], ["Si", 0.3373, 0.6666, 0.9985], ["Si", 0.3344, 0.1675, 0.9992], ["Si", 0.5016, 0.501, 0.0001], ["Si", 0.6717, 0.8323, 0.999], ["Si", 0.4975, 0.9965, 0.9991], ["Si", 0.6659, 0.332, 0.001], ["Si", 0.8341, 0.6672, 0.0016], ["Si", 0.8356, 0.1658, 0.9994], ["C", 0.1693, 0.6653, 0.0133], ["C", 0.3331, 0.999, 0.014], ["C", 0.1677, 0.1674, 0.0137], ["C", 0.3356, 0.5018, 0.0144], ["C", 0.5028, 0.8327, 0.0132], ["C", 0.5008, 0.3339, 0.0145], ["C", 0.6682, 0.6667, 0.0151], ["C", 0.835, 0.9997, 0.0138], ["C", 0.6665, 0.164, 0.0134], ["C", 0.8331, 0.4993, 0.0148], ["C", 0.0034, 0.8326, 0.0141], ["C", 0.9997, 0.333, 0.0148], ["Si", 0.1676, 0.6666, 0.0571], ["Si", 0.333, 0.9996, 0.0572], ["Si", 0.1668, 0.1667, 0.0572], ["Si", 0.3338, 0.5007, 0.0575], ["Si", 0.5004, 0.8332, 0.057], ["Si", 0.4999, 0.3334, 0.0576], ["Si", 0.6668, 0.6669, 0.0578], ["Si", 0.8334, 0.9999, 0.0572], ["Si", 0.6664, 0.1657, 0.0572], ["Si", 0.8332, 0.4999, 0.0579], ["Si", 0.0011, 0.8335, 0.0574], ["Si", 0.9998, 0.3332, 0.0577], ["C", 0.1667, 0.5, 0.0719], ["C", 0.3333, 0.8333, 0.0719], ["C", 0.1667, 1.0, 0.0719], ["C", 0.3333, 0.3333, 0.0719], ["C", 0.5, 0.6667, 0.0719], ["C", 0.5, 0.1667, 0.0719], ["C", 0.6667, 0.5, 0.0719], ["C", 0.8333, 0.8333, 0.0719], ["C", 0.6667, 1.0, 0.0719], ["C", 0.8333, 0.3333, 0.0719], ["C", 0.0, 0.6667, 0.0719], ["C", 0.0, 0.1667, 0.0719], ["Si", 0.1667, 0.5, 0.1153], ["Si", 0.3333, 0.8333, 0.1153], ["Si", 0.1667, 1.0, 0.1153], ["Si", 0.3333, 0.3333, 0.1153], ["Si", 0.5, 0.6667, 0.1153], ["Si", 0.5, 0.1667, 0.1153], ["Si", 0.6667, 0.5, 0.1153], ["Si", 0.8333, 0.8333, 0.1153], ["Si", 0.6667, 1.0, 0.1153], ["Si", 0.8333, 0.3333, 0.1153], ["Si", 0.0, 0.6667, 0.1153], ["Si", 0.0, 0.1667, 0.1153], ["C", 0.1667, 0.6667, 0.1297], ["C", 0.3333, 0.0, 0.1297], ["C", 0.1667, 0.1667, 0.1297], ["C", 0.3333, 0.5, 0.1297], ["C", 0.5, 0.8333, 0.1297], ["C", 0.5, 0.3333, 0.1297], ["C", 0.6667, 0.6667, 0.1297], ["C", 0.8333, 0.0, 0.1297], ["C", 0.6667, 0.1667, 0.1297], ["C", 0.8333, 0.5, 0.1297], ["C", 0.0, 0.8333, 0.1297], ["C", 0.0, 0.3333, 0.1297], ["Si", 0.1667, 0.6667, 0.1729], ["Si", 0.3333, 0.0, 0.1729], ["Si", 0.1667, 0.1667, 0.1729], ["Si", 0.3333, 0.5, 0.1729], ["Si", 0.5, 0.8333, 0.1729], ["Si", 0.5, 0.3333, 0.1729], ["Si", 0.6667, 0.6667, 0.1729], ["Si", 0.8333, 0.0, 0.1729], ["Si", 0.6667, 0.1667, 0.1729], ["Si", 0.8333, 0.5, 0.1729], ["Si", 0.0, 0.8333, 0.1729], ["Si", 0.0, 0.3333, 0.1729], ["C", 1.0, 0.5, 0.1872], ["C", 0.1667, 0.8333, 0.1872], ["C", 0.0, 0.0, 0.1872], ["C", 0.1667, 0.3333, 0.1872], ["C", 0.3333, 0.6667, 0.1872], ["C", 0.3333, 0.1667, 0.1872], ["C", 0.5, 0.5, 0.1872], ["C", 0.6667, 0.8333, 0.1872], ["C", 0.5, 1.0, 0.1872], ["C", 0.6667, 0.3333, 0.1872], ["C", 0.8333, 0.6667, 0.1872], ["C", 0.8333, 0.1667, 0.1872], ["Si", 1.0, 0.5, 0.2305], ["Si", 0.1667, 0.8333, 0.2305], ["Si", 0.0, 0.0, 0.2305], ["Si", 0.1667, 0.3333, 0.2305], ["Si", 0.3333, 0.6667, 0.2305], ["Si", 0.3333, 0.1667, 0.2305], ["Si", 0.5, 0.5, 0.2305], ["Si", 0.6667, 0.8333, 0.2305], ["Si", 0.5, 1.0, 0.2305], ["Si", 0.6667, 0.3333, 0.2305], ["Si", 0.8333, 0.6667, 0.2305], ["Si", 0.8333, 0.1667, 0.2305], ["C", 0.1667, 0.6667, 0.245], ["C", 0.3333, 0.0, 0.245], ["C", 0.1667, 0.1667, 0.245], ["C", 0.3333, 0.5, 0.245], ["C", 0.5, 0.8333, 0.245], ["C", 0.5, 0.3333, 0.245], ["C", 0.6667, 0.6667, 0.245], ["C", 0.8333, 0.0, 0.245], ["C", 0.6667, 0.1667, 0.245], ["C", 0.8333, 0.5, 0.245], ["C", 0.0, 0.8333, 0.245], ["C", 0.0, 0.3333, 0.245], ["H", 0.1667, 0.6667, 0.2695], ["H", 0.3333, 0.0, 0.2695], ["H", 0.1667, 0.1667, 0.2695], ["H", 0.3333, 0.5, 0.2695], ["H", 0.5, 0.8333, 0.2695], ["H", 0.5, 0.3333, 0.2695], ["H", 0.6667, 0.6667, 0.2695], ["H", 0.8333, 0.0, 0.2695], ["H", 0.6667, 0.1667, 0.2695], ["H", 0.8333, 0.5, 0.2695], ["H", 0.0, 0.8333, 0.2695], ["H", 0.0, 0.3333, 0.2695], ["O", 0.5432, 0.8555, 0.837], ["O", 0.4283, 0.3688, 0.7767], ["Sc", 0.0075, 0.3564, 0.693], ["O", 0.3409, 0.9938, 0.9057], ["Sc", 0.9352, 0.6506, 0.7726], ["O", 0.9674, 0.0097, 0.8311], ["O", 0.3475, 0.1744, 0.9624], ["O", 0.0074, 0.9268, 0.7144], ["O", 0.6803, 0.7596, 0.7206], ["O", 0.1854, 0.638, 0.8996], ["Sc", 0.1616, 0.149, 0.6877], ["Hf", 0.2408, 0.6635, 0.7498], ["O", 0.2817, 0.5231, 0.7819], ["O", 0.4371, 0.5496, 0.8915], ["Sc", 0.6539, 0.8767, 0.8766], ["O", 0.0831, 0.5972, 0.7835], ["O", 0.7336, 0.5271, 0.7872], ["Sc", 0.2582, 0.381, 0.7472], ["O", 0.4991, 0.5142, 0.6643], ["Hf", 0.7843, 0.2708, 0.8719], ["O", 0.9951, 0.9838, 0.9628], ["O", 0.8847, 0.3982, 0.909], ["Hf", 0.6298, 0.5499, 0.7466], ["O", 0.0635, 0.2587, 0.7767], ["O", 0.8603, 0.3197, 0.7931], ["O", 0.3215, 0.16, 0.6648], ["Hf", 0.7977, 0.5011, 0.9334], ["O", 0.993, 0.1661, 0.7181], ["O", 0.4528, 0.508, 0.8327], ["Hf", 0.6142, 0.5386, 0.8657], ["O", 0.4134, 0.814, 0.7808], ["Hf", 0.1257, 0.9417, 0.8249], ["Sc", 0.2393, 0.5019, 0.8752], ["O", 0.4957, 0.3136, 0.8452], ["Hf", 0.5152, 0.9958, 0.8081], ["O", 0.4968, 0.8263, 0.9085], ["O", 0.1797, 0.8208, 0.961], ["O", 0.7085, 0.762, 0.9056], ["Hf", 0.521, 0.6628, 0.9327], ["O", 0.1667, 0.8366, 0.666], ["Sc", 0.4905, 0.1574, 0.9386], ["O", 0.0017, 0.5088, 0.667], ["Hf", 0.3301, 0.2954, 0.8186], ["O", 0.0429, 0.7507, 0.8419], ["O", 0.5022, 0.5151, 0.9631], ["Sc", 0.9857, 0.7322, 0.6973], ["O", 0.4521, 0.0635, 0.7206], ["O", 0.9712, 0.8466, 0.7883], ["O", 0.8421, 0.6306, 0.7331], ["Hf", 0.4277, 0.1955, 0.7504], ["O", 0.9845, 0.4913, 0.9627], ["O", 0.4433, 0.5184, 0.727], ["O", 0.8195, 0.0973, 0.8748], ["Sc", 0.0618, 0.0353, 0.7547], ["Hf", 0.8988, 0.8419, 0.9293], ["Hf", 0.4247, 0.1137, 0.8672], ["O", 0.234, 0.0975, 0.7898], ["O", 0.68, 0.8201, 0.9617], ["Hf", 0.0362, 0.1408, 0.8699], ["O", 0.3548, 0.6785, 0.9599], ["O", 0.8236, 0.173, 0.6675], ["O", 0.6634, 0.3225, 0.6655], ["Sc", 0.4947, 0.6583, 0.6904], ["O", 0.1558, 0.3228, 0.6663], ["O", 0.23, 0.12, 0.8551], ["Hf", 0.434, 0.6636, 0.8127], ["O", 0.1594, 0.4799, 0.7259], ["Sc", 0.0011, 0.6079, 0.8725], ["O", 0.6651, 0.3315, 0.9629], ["Hf", 0.83, 0.954, 0.699], ["O", 0.9814, 0.011, 0.6629], ["O", 0.7018, 0.015, 0.7895], ["O", 0.5421, 0.1738, 0.7853], ["O", 0.7106, 0.7429, 0.8443], ["Hf", 0.0772, 0.4259, 0.8085], ["O", 0.4208, 0.7718, 0.7218], ["O", 0.6373, 0.4788, 0.9082], ["O", 0.672, 0.8437, 0.6652], ["Hf", 0.007, 0.3365, 0.9387], ["O", 0.8331, 0.6647, 0.9635], ["Hf", 0.6509, 0.1885, 0.6975], ["O", 0.1592, 0.7665, 0.7274], ["O", 0.2484, 0.1902, 0.7314], ["O", 0.2491, 0.6023, 0.8357], ["O", 0.9832, 0.412, 0.8513], ["O", 0.9359, 0.6868, 0.9089], ["Sc", 0.6977, 0.3526, 0.8103], ["O", 0.0973, 0.313, 0.8991], ["O", 0.1663, 0.3526, 0.9636], ["O", 0.6131, 0.7113, 0.7815], ["Sc", 0.5978, 0.855, 0.7497], ["O", 0.1674, 0.319, 0.8377], ["O", 0.5124, 0.0135, 0.6655], ["Sc", 0.3417, 0.8707, 0.6925], ["O", 0.8551, 0.9719, 0.7601], ["O", 0.3368, 0.9659, 0.833], ["Hf", 0.3092, 0.8098, 0.928], ["O", 0.5992, 0.2068, 0.897], ["O", 0.8505, 0.1762, 0.9616], ["Hf", 0.8605, 0.1794, 0.757], ["O", 0.4847, 0.9919, 0.9612], ["O", 0.8351, 0.3037, 0.724], ["O", 0.8436, 0.6866, 0.6651], ["O", 0.5923, 0.3532, 0.7299], ["O", 0.6211, 0.1553, 0.841], ["O", 0.0048, 0.9911, 0.8985], ["Hf", 0.7946, 0.8745, 0.8045], ["O", 0.7023, 0.0296, 0.722], ["O", 0.3462, 0.6955, 0.6655], ["O", 0.7694, 0.465, 0.8542]]}, "structure_after_r2scan": {"lattice_angstrom": [[9.228, 5.328, 0.0], [-9.228, 5.328, 0.0], [0.0, 0.0, 43.688]], "sites_fractional": [["Si", 0.9984, 0.5028, 0.6292], ["Si", 0.1653, 0.8343, 0.6276], ["Si", 0.9948, 0.0001, 0.6252], ["Si", 0.1649, 0.3323, 0.6278], ["Si", 0.3328, 0.6695, 0.6275], ["Si", 0.3325, 0.1658, 0.6273], ["Si", 0.4989, 0.5, 0.6272], ["Si", 0.6657, 0.8336, 0.6269], ["Si", 0.5016, 0.0017, 0.6268], ["Si", 0.6645, 0.3328, 0.628], ["Si", 0.8317, 0.669, 0.628], ["Si", 0.8292, 0.1676, 0.6282], ["C", 0.1649, 0.6673, 0.6137], ["C", 0.3332, 0.9994, 0.6133], ["C", 0.1652, 0.1668, 0.6128], ["C", 0.3306, 0.5004, 0.6136], ["C", 0.4998, 0.8343, 0.6128], ["C", 0.4989, 0.3331, 0.6133], ["C", 0.6659, 0.6676, 0.6128], ["C", 0.8295, 0.0018, 0.6126], ["C", 0.6659, 0.1679, 0.6128], ["C", 0.8318, 0.501, 0.6142], ["C", 0.9995, 0.8348, 0.613], ["C", 0.9981, 0.3344, 0.6144], ["Si", 0.1661, 0.6664, 0.5701], ["Si", 0.3332, 0.9997, 0.5698], ["Si", 0.1667, 0.1669, 0.5696], ["Si", 0.3325, 0.4999, 0.5701], ["Si", 0.5, 0.8334, 0.5697], ["Si", 0.5, 0.3332, 0.57], ["Si", 0.6667, 0.6667, 0.5698], ["Si", 0.8321, 0.0004, 0.5695], ["Si", 0.6666, 0.1668, 0.5697], ["Si", 0.833, 0.5, 0.5704], ["Si", 0.0001, 0.8333, 0.5697], ["Si", 0.9995, 0.3336, 0.5704], ["C", 0.1667, 0.5, 0.5553], ["C", 0.3333, 0.8333, 0.5553], ["C", 0.1667, 1.0, 0.5553], ["C", 0.3333, 0.3333, 0.5553], ["C", 0.5, 0.6667, 0.5553], ["C", 0.5, 0.1667, 0.5553], ["C", 0.6667, 0.5, 0.5553], ["C", 0.8333, 0.8333, 0.5553], ["C", 0.6667, 1.0, 0.5553], ["C", 0.8333, 0.3333, 0.5553], ["C", 0.0, 0.6667, 0.5553], ["C", 0.0, 0.1667, 0.5553], ["Si", 0.1667, 0.5, 0.512], ["Si", 0.3333, 0.8333, 0.512], ["Si", 0.1667, 1.0, 0.512], ["Si", 0.3333, 0.3333, 0.512], ["Si", 0.5, 0.6667, 0.512], ["Si", 0.5, 0.1667, 0.512], ["Si", 0.6667, 0.5, 0.512], ["Si", 0.8333, 0.8333, 0.512], ["Si", 0.6667, 1.0, 0.512], ["Si", 0.8333, 0.3333, 0.512], ["Si", 0.0, 0.6667, 0.512], ["Si", 0.0, 0.1667, 0.512], ["C", 0.1667, 0.6667, 0.4976], ["C", 0.3333, 0.0, 0.4976], ["C", 0.1667, 0.1667, 0.4976], ["C", 0.3333, 0.5, 0.4976], ["C", 0.5, 0.8333, 0.4976], ["C", 0.5, 0.3333, 0.4976], ["C", 0.6667, 0.6667, 0.4976], ["C", 0.8333, 0.0, 0.4976], ["C", 0.6667, 0.1667, 0.4976], ["C", 0.8333, 0.5, 0.4976], ["C", 0.0, 0.8333, 0.4976], ["C", 0.0, 0.3333, 0.4976], ["Si", 0.1667, 0.6667, 0.4544], ["Si", 0.3333, 0.0, 0.4544], ["Si", 0.1667, 0.1667, 0.4544], ["Si", 0.3333, 0.5, 0.4544], ["Si", 0.5, 0.8333, 0.4544], ["Si", 0.5, 0.3333, 0.4544], ["Si", 0.6667, 0.6667, 0.4544], ["Si", 0.8333, 0.0, 0.4544], ["Si", 0.6667, 0.1667, 0.4544], ["Si", 0.8333, 0.5, 0.4544], ["Si", 0.0, 0.8333, 0.4544], ["Si", 0.0, 0.3333, 0.4544], ["C", 1.0, 0.5, 0.4401], ["C", 0.1667, 0.8333, 0.4401], ["C", 0.0, 0.0, 0.4401], ["C", 0.1667, 0.3333, 0.4401], ["C", 0.3333, 0.6667, 0.4401], ["C", 0.3333, 0.1667, 0.4401], ["C", 0.5, 0.5, 0.4401], ["C", 0.6667, 0.8333, 0.4401], ["C", 0.5, 1.0, 0.4401], ["C", 0.6667, 0.3333, 0.4401], ["C", 0.8333, 0.6667, 0.4401], ["C", 0.8333, 0.1667, 0.4401], ["Si", 1.0, 0.5, 0.3967], ["Si", 0.1667, 0.8333, 0.3967], ["Si", 0.0, 0.0, 0.3967], ["Si", 0.1667, 0.3333, 0.3967], ["Si", 0.3333, 0.6667, 0.3967], ["Si", 0.3333, 0.1667, 0.3967], ["Si", 0.5, 0.5, 0.3967], ["Si", 0.6667, 0.8333, 0.3967], ["Si", 0.5, 1.0, 0.3967], ["Si", 0.6667, 0.3333, 0.3967], ["Si", 0.8333, 0.6667, 0.3967], ["Si", 0.8333, 0.1667, 0.3967], ["C", 0.1667, 0.6667, 0.3823], ["C", 0.3333, 0.0, 0.3823], ["C", 0.1667, 0.1667, 0.3823], ["C", 0.3333, 0.5, 0.3823], ["C", 0.5, 0.8333, 0.3823], ["C", 0.5, 0.3333, 0.3823], ["C", 0.6667, 0.6667, 0.3823], ["C", 0.8333, 0.0, 0.3823], ["C", 0.6667, 0.1667, 0.3823], ["C", 0.8333, 0.5, 0.3823], ["C", 0.0, 0.8333, 0.3823], ["C", 0.0, 0.3333, 0.3823], ["H", 0.1667, 0.6667, 0.3578], ["H", 0.3333, 0.0, 0.3578], ["H", 0.1667, 0.1667, 0.3578], ["H", 0.3333, 0.5, 0.3578], ["H", 0.5, 0.8333, 0.3578], ["H", 0.5, 0.3333, 0.3578], ["H", 0.6667, 0.6667, 0.3578], ["H", 0.8333, 0.0, 0.3578], ["H", 0.6667, 0.1667, 0.3578], ["H", 0.8333, 0.5, 0.3578], ["H", 0.0, 0.8333, 0.3578], ["H", 0.0, 0.3333, 0.3578], ["Si", 0.9999, 0.4983, 0.0005], ["Si", 0.1691, 0.8308, 0.9981], ["Si", 0.0009, 0.9973, 0.9994], ["Si", 0.1699, 0.3352, 0.0007], ["Si", 0.3378, 0.6656, 0.9991], ["Si", 0.3342, 0.1662, 0.9991], ["Si", 0.5022, 0.4999, 0.0002], ["Si", 0.6686, 0.8324, 0.0008], ["Si", 0.4972, 0.995, 0.9994], ["Si", 0.6657, 0.3307, 0.0005], ["Si", 0.8341, 0.6671, 0.001], ["Si", 0.8364, 0.1651, 0.9993], ["C", 0.1691, 0.6647, 0.013], ["C", 0.3327, 0.9981, 0.0138], ["C", 0.1673, 0.166, 0.0134], ["C", 0.3362, 0.5007, 0.0144], ["C", 0.5007, 0.8322, 0.0142], ["C", 0.5008, 0.3326, 0.0142], ["C", 0.6685, 0.666, 0.0151], ["C", 0.8354, 0.9997, 0.014], ["C", 0.6669, 0.1633, 0.013], ["C", 0.8332, 0.4987, 0.0141], ["C", 0.0032, 0.8318, 0.0138], ["C", 0.0006, 0.3326, 0.0146], ["Si", 0.1675, 0.6664, 0.0571], ["Si", 0.3328, 0.9994, 0.0571], ["Si", 0.1667, 0.1663, 0.0571], ["Si", 0.3339, 0.5005, 0.0576], ["Si", 0.4997, 0.833, 0.0575], ["Si", 0.5, 0.3332, 0.0575], ["Si", 0.6669, 0.6664, 0.0578], ["Si", 0.8338, 0.0002, 0.0574], ["Si", 0.6664, 0.1656, 0.0571], ["Si", 0.833, 0.4997, 0.0577], ["Si", 0.001, 0.8333, 0.0573], ["Si", 0.9999, 0.333, 0.0577], ["C", 0.1667, 0.5, 0.0719], ["C", 0.3333, 0.8333, 0.0719], ["C", 0.1667, 1.0, 0.0719], ["C", 0.3333, 0.3333, 0.0719], ["C", 0.5, 0.6667, 0.0719], ["C", 0.5, 0.1667, 0.0719], ["C", 0.6667, 0.5, 0.0719], ["C", 0.8333, 0.8333, 0.0719], ["C", 0.6667, 1.0, 0.0719], ["C", 0.8333, 0.3333, 0.0719], ["C", 0.0, 0.6667, 0.0719], ["C", 0.0, 0.1667, 0.0719], ["Si", 0.1667, 0.5, 0.1153], ["Si", 0.3333, 0.8333, 0.1153], ["Si", 0.1667, 1.0, 0.1153], ["Si", 0.3333, 0.3333, 0.1153], ["Si", 0.5, 0.6667, 0.1153], ["Si", 0.5, 0.1667, 0.1153], ["Si", 0.6667, 0.5, 0.1153], ["Si", 0.8333, 0.8333, 0.1153], ["Si", 0.6667, 1.0, 0.1153], ["Si", 0.8333, 0.3333, 0.1153], ["Si", 0.0, 0.6667, 0.1153], ["Si", 0.0, 0.1667, 0.1153], ["C", 0.1667, 0.6667, 0.1297], ["C", 0.3333, 0.0, 0.1297], ["C", 0.1667, 0.1667, 0.1297], ["C", 0.3333, 0.5, 0.1297], ["C", 0.5, 0.8333, 0.1297], ["C", 0.5, 0.3333, 0.1297], ["C", 0.6667, 0.6667, 0.1297], ["C", 0.8333, 0.0, 0.1297], ["C", 0.6667, 0.1667, 0.1297], ["C", 0.8333, 0.5, 0.1297], ["C", 0.0, 0.8333, 0.1297], ["C", 0.0, 0.3333, 0.1297], ["Si", 0.1667, 0.6667, 0.1729], ["Si", 0.3333, 0.0, 0.1729], ["Si", 0.1667, 0.1667, 0.1729], ["Si", 0.3333, 0.5, 0.1729], ["Si", 0.5, 0.8333, 0.1729], ["Si", 0.5, 0.3333, 0.1729], ["Si", 0.6667, 0.6667, 0.1729], ["Si", 0.8333, 0.0, 0.1729], ["Si", 0.6667, 0.1667, 0.1729], ["Si", 0.8333, 0.5, 0.1729], ["Si", 0.0, 0.8333, 0.1729], ["Si", 0.0, 0.3333, 0.1729], ["C", 1.0, 0.5, 0.1872], ["C", 0.1667, 0.8333, 0.1872], ["C", 0.0, 0.0, 0.1872], ["C", 0.1667, 0.3333, 0.1872], ["C", 0.3333, 0.6667, 0.1872], ["C", 0.3333, 0.1667, 0.1872], ["C", 0.5, 0.5, 0.1872], ["C", 0.6667, 0.8333, 0.1872], ["C", 0.5, 1.0, 0.1872], ["C", 0.6667, 0.3333, 0.1872], ["C", 0.8333, 0.6667, 0.1872], ["C", 0.8333, 0.1667, 0.1872], ["Si", 1.0, 0.5, 0.2305], ["Si", 0.1667, 0.8333, 0.2305], ["Si", 0.0, 0.0, 0.2305], ["Si", 0.1667, 0.3333, 0.2305], ["Si", 0.3333, 0.6667, 0.2305], ["Si", 0.3333, 0.1667, 0.2305], ["Si", 0.5, 0.5, 0.2305], ["Si", 0.6667, 0.8333, 0.2305], ["Si", 0.5, 1.0, 0.2305], ["Si", 0.6667, 0.3333, 0.2305], ["Si", 0.8333, 0.6667, 0.2305], ["Si", 0.8333, 0.1667, 0.2305], ["C", 0.1667, 0.6667, 0.245], ["C", 0.3333, 0.0, 0.245], ["C", 0.1667, 0.1667, 0.245], ["C", 0.3333, 0.5, 0.245], ["C", 0.5, 0.8333, 0.245], ["C", 0.5, 0.3333, 0.245], ["C", 0.6667, 0.6667, 0.245], ["C", 0.8333, 0.0, 0.245], ["C", 0.6667, 0.1667, 0.245], ["C", 0.8333, 0.5, 0.245], ["C", 0.0, 0.8333, 0.245], ["C", 0.0, 0.3333, 0.245], ["H", 0.1667, 0.6667, 0.2695], ["H", 0.3333, 0.0, 0.2695], ["H", 0.1667, 0.1667, 0.2695], ["H", 0.3333, 0.5, 0.2695], ["H", 0.5, 0.8333, 0.2695], ["H", 0.5, 0.3333, 0.2695], ["H", 0.6667, 0.6667, 0.2695], ["H", 0.8333, 0.0, 0.2695], ["H", 0.6667, 0.1667, 0.2695], ["H", 0.8333, 0.5, 0.2695], ["H", 0.0, 0.8333, 0.2695], ["H", 0.0, 0.3333, 0.2695], ["O", 0.563, 0.842, 0.8346], ["O", 0.4233, 0.3514, 0.7759], ["Sc", 0.0039, 0.3464, 0.6922], ["O", 0.341, 0.9831, 0.9056], ["Sc", 0.9298, 0.6326, 0.7729], ["O", 0.9627, 0.9948, 0.8317], ["O", 0.3466, 0.1699, 0.9621], ["O", 0.0027, 0.9087, 0.7141], ["O", 0.6782, 0.7446, 0.7205], ["O", 0.1943, 0.6261, 0.8999], ["Sc", 0.1598, 0.141, 0.6873], ["Hf", 0.238, 0.6484, 0.7496], ["O", 0.2798, 0.5076, 0.7816], ["O", 0.4622, 0.5641, 0.8902], ["Sc", 0.658, 0.861, 0.8778], ["O", 0.0803, 0.5814, 0.7834], ["O", 0.727, 0.506, 0.7867], ["Sc", 0.2552, 0.3652, 0.7468], ["O", 0.4978, 0.5063, 0.664], ["Hf", 0.7812, 0.2588, 0.8724], ["O", 0.9945, 0.9819, 0.9623], ["O", 0.8868, 0.3905, 0.9084], ["Hf", 0.6266, 0.5332, 0.7461], ["O", 0.062, 0.2449, 0.776], ["O", 0.8583, 0.3051, 0.7922], ["O", 0.3201, 0.1555, 0.6645], ["Hf", 0.8053, 0.4988, 0.9339], ["O", 0.9896, 0.1516, 0.7173], ["O", 0.4462, 0.4906, 0.8331], ["Hf", 0.6172, 0.5199, 0.8638], ["O", 0.409, 0.7978, 0.7811], ["Hf", 0.1202, 0.9267, 0.8254], ["Sc", 0.2563, 0.4974, 0.876], ["O", 0.4981, 0.2982, 0.843], ["Hf", 0.5133, 0.9789, 0.8086], ["O", 0.5005, 0.8235, 0.9083], ["O", 0.176, 0.8193, 0.9603], ["O", 0.7348, 0.7814, 0.91], ["Hf", 0.5362, 0.6704, 0.9348], ["O", 0.1663, 0.8303, 0.6658], ["Sc", 0.488, 0.1512, 0.9385], ["O", 0.0003, 0.5046, 0.6672], ["Hf", 0.3283, 0.2793, 0.8178], ["O", 0.0461, 0.736, 0.8421], ["O", 0.5064, 0.5129, 0.963], ["Sc", 0.9829, 0.7132, 0.6964], ["O", 0.45, 0.0479, 0.7203], ["O", 0.9643, 0.828, 0.7891], ["O", 0.8395, 0.6145, 0.7331], ["Hf", 0.4236, 0.1767, 0.75], ["O", 0.9868, 0.4883, 0.9622], ["O", 0.4406, 0.5034, 0.7266], ["O", 0.8209, 0.0856, 0.8755], ["Sc", 0.0579, 0.0137, 0.7545], ["Hf", 0.9312, 0.8439, 0.928], ["Hf", 0.422, 0.0989, 0.8667], ["O", 0.2299, 0.0752, 0.7894], ["O", 0.6656, 0.8233, 0.9639], ["Hf", 0.0364, 0.1352, 0.8695], ["O", 0.3555, 0.6753, 0.9603], ["O", 0.821, 0.1698, 0.6668], ["O", 0.6612, 0.3158, 0.6654], ["Sc", 0.4928, 0.6476, 0.6902], ["O", 0.1531, 0.3154, 0.666], ["O", 0.2338, 0.111, 0.8538], ["Hf", 0.4299, 0.6465, 0.8122], ["O", 0.1565, 0.4652, 0.7256], ["Sc", 0.01, 0.592, 0.8724], ["O", 0.6646, 0.3281, 0.9621], ["Hf", 0.828, 0.9373, 0.6985], ["O", 0.9805, 0.0048, 0.6628], ["O", 0.6979, 0.004, 0.7877], ["O", 0.5364, 0.1533, 0.7852], ["O", 0.7194, 0.7221, 0.8451], ["Hf", 0.0737, 0.4089, 0.8081], ["O", 0.419, 0.7574, 0.722], ["O", 0.6535, 0.4849, 0.9068], ["O", 0.669, 0.8354, 0.665], ["Hf", 0.0121, 0.3337, 0.9385], ["O", 0.8354, 0.6647, 0.9627], ["Hf", 0.6484, 0.1787, 0.6964], ["O", 0.157, 0.7502, 0.7268], ["O", 0.2441, 0.1726, 0.7313], ["O", 0.2488, 0.589, 0.8362], ["O", 0.9788, 0.3917, 0.8504], ["O", 0.9535, 0.6784, 0.9086], ["Sc", 0.694, 0.3321, 0.8097], ["O", 0.1067, 0.3082, 0.8989], ["O", 0.1694, 0.3509, 0.9635], ["O", 0.6114, 0.696, 0.7817], ["Sc", 0.5969, 0.8424, 0.7495], ["O", 0.1649, 0.3026, 0.8364], ["O", 0.5088, 0.0054, 0.665], ["Sc", 0.3398, 0.8569, 0.692], ["O", 0.8542, 0.9574, 0.7606], ["O", 0.335, 0.9484, 0.8332], ["Hf", 0.3114, 0.8023, 0.9288], ["O", 0.5956, 0.204, 0.8965], ["O", 0.8541, 0.177, 0.9613], ["Hf", 0.8593, 0.1653, 0.7561], ["O", 0.4829, 0.987, 0.9612], ["O", 0.8327, 0.2901, 0.7235], ["O", 0.8419, 0.6834, 0.6651], ["O", 0.5871, 0.336, 0.7294], ["O", 0.6189, 0.1354, 0.8416], ["O", 0.0308, 0.9918, 0.8969], ["Hf", 0.7882, 0.8606, 0.8053], ["O", 0.7015, 0.0144, 0.7213], ["O", 0.3459, 0.6882, 0.6652], ["O", 0.7702, 0.4455, 0.8529]]}, "definitions": "The barrier for holes is the channel's valence edge less the insulator's, and that for electrons is the insulator's conduction edge less the channel's. By our own rule, the glass's valence edge passes over one filled level for every 20 anions, which in oxides usually puts it 0.2 to 0.7 eV under the highest, and with nitrogen can put it further. Its conduction edge passes over up to as many empty levels that are spread over fewer than ten atoms.", "run_times": ["r²SCAN and HSE06 on the channel's crystal (8 atoms): 8 s on 16 vCPUs (Intel Xeon).", "melt, quench and vibrations of the glass with PET-MAD, 6 runs (98 atoms): 1,134 to 1,281 s each on 4 vCPUs (Intel Xeon).", "r²SCAN relaxation of the glass in the DFT code, 6 runs (98 atoms): 154 to 332 s each on 16 vCPUs (AMD EPYC, Intel Xeon).", "levels of the glass in the DFT code, once with HSE06 and twice with dielectric-dependent PBE0, 6 runs (98 atoms): 350 to 711 s each on 16 vCPUs (AMD EPYC, Intel Xeon).", "melt and quench of the insulator on the channel with PET-MAD, 10 runs (278 atoms): 705 to 1,762 s each on 16 vCPUs (AMD EPYC, Intel Xeon).", "r²SCAN relaxation of the stack in the DFT code, 10 runs (374 atoms): 239 to 683 s each on 16 vCPUs (Intel Xeon)."]}